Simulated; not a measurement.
{"formula": "Ba2IrO3", "space_group": "Immm", "property": "electron–phonon coupling and superconductivity", "method": {"name": "Harmonic phonons and their coupling to the electrons by linear response in PBEsol, with spin–orbit coupling, and then the isotropic Eliashberg equations, with an assumed μ* of 0.13, the conventional value (arXiv:cond-mat/9604124), which we take at the phonons' root mean square energy", "program": "dft", "known_error": "In our tests on 11 heavy superconductors it gave 0.4 to 3.4 times the measured transition temperatures, and typically 0.8 times."}, "notes": ["The mesh of phonons stands for a supercell 12 Å wide. The electrons' smearing of 0.4 eV, with which the phonons were calculated, can hide a weak charge-density wave. For the sums over the Fermi surface, the phonons and their coupling were interpolated onto a much denser mesh.", "A transition temperature of zero means that none was found down to 0.1 K.", "It's in PBEsol since we don't run r²SCAN's linear response with spin–orbit coupling."], "caution": "Some of these results are doubtful; see the notes after them.", "values": {"electron_phonon_coupling_lambda": 0.1, "lambda_by_the_element_that_moves": {"Ba": 0.04, "Ir": 0.03, "O": 0.04}, "three_lowest_branches_share_of_lambda_percent": 12, "most_strongly_coupled_share_of_the_zone_that_gives_half_of_lambda_percent": 17, "superconducting_temperature_K": 0.0, "superconducting_temperature_at_other_mu_star_K": {"0.10": 0, "0.16": 0}, "superconducting_temperature_anisotropic_K": 0.0, "sommerfeld_coefficient_with_phonon_enhancement_mJ_per_K2_per_mol_of_formula_units": 4.8, "states_of_both_spins_at_fermi_level_per_eV_per_atom": 0.31, "plasma_energy_eV": 2.9, "root_mean_square_fermi_speed_1e6_m_per_s": 0.42, "coupling_weighted_logarithmic_mean_phonon_energy_meV": 22, "coupling_weighted_root_mean_square_phonon_energy_meV": 38, "lambda_times_mean_square_phonon_energy_meV2": 150, "phonon_energy_below_which_half_of_lambda_lies_meV": 17, "highest_phonon_energy_meV": 100}, "structure": {"cell": {"a": 3.887, "b": 4.021, "c": 13.399}, "sites": [["Ba", "4i", 0, 0, 0.3537], ["Ir", "2a", 0, 0, 0], ["O", "2b", 0, 0.5, 0.5], ["O", "4i", 0, 0, 0.1557]], "relaxed_in": "r²SCAN", "starting_structure": "a calculated one from the Alexandria database"}, "ground_state": {"method": "r²SCAN", "program": "dft", "energy_above_hull_meV_per_atom": 63, "magnetic_order": "none"}, "notes_on_the_results": {"notes": ["The values aren't for the structure given, but for the one to which it relaxes again in PBEsol without spin–orbit coupling, where its volume is 3.0% smaller.", "With an eighth of the points on the mesh for the Fermi surface, λ comes out within 1%. The full mesh's density of states is within 3% of the converged one. The phonons' own mesh wasn't refined. The phonons were calculated directly at none of the wavevectors that would double the primitive cell, so an instability there could be missed.", "The remaining notes are on the crystal's structure and ground state.", "Spin–orbit coupling takes the ground state's density of states at the Fermi level from 0.27 to 0.34 per eV per atom."]}, "run_times": {"this_property": ["PBEsol single point, 2 runs (6 atoms): 2 s (120 k-points) and 7 s (972 k-points) on 4 vCPUs.", "PBEsol relaxation (6 atoms, 392 k-points, 5 steps): 14 s on 4 vCPUs (Intel Xeon 6975P-C).", "PBEsol+SOC DFPT electron–phonon coupling with its ground state, Boltzmann resistivity and Eliashberg equations (6 atoms, 405 k-points, 15-point q-mesh, 7,680-point fine k- and q-mesh): 99 min on 60 vCPUs (Intel Xeon).", "Together these used 99 vCPU-hours."]}}